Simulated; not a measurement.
{"formula": "CaZnF4", "space_group": "Cmc2_1", "property": "effective masses", "method": {"name": "r²SCAN without spin–orbit coupling or phonons, as the bare bands' conductivity masses, averaged over each edge's carriers at 300 K", "program": "The DFT code and BoltzTraP2 26.3.1", "known_error": "We have no test on bands as narrow as its holes', whose masses depend strongly on the functional, and whose real carriers often hop as small polarons, while in our tests the electrons' masses of 12 semiconductors were 8% off HSE06's."}, "notes": ["A carrier's mass is the harmonic mean over directions.", "The distance to the next band is the least at one k-point, among the states within 0.1 eV of the edge.", "Values are capped at 50 mₑ. A heavier mass is only rough, and the interpolation's noise can make it far too light.", "Coordinates of k are in the reciprocal axes of the conventional cell.", "The remaining notes are on the crystal's structure and ground state.", "The gap of a halide in r²SCAN is typically 25 to 35% too narrow, by our tests."], "values": {"electron_mass_mₑ": 0.59, "electron_masses_by_direction_mₑ": {"along a": 0.57, "along c": 0.58, "along b": 0.61}, "electron_density_of_states_mass_mₑ": 0.58, "effective_density_of_conduction_states_at_300_K_per_cm3": 1.1e+19, "conduction_bottom_at": "Γ", "distance_to_the_next_conduction_band_eV": 2.63, "hole_mass_mₑ": 3.3, "hole_masses_by_direction_mₑ": {"along a": 1.2, "along c": 13, "along b": "over 50"}, "hole_density_of_states_mass_mₑ": 11, "effective_density_of_valence_states_at_300_K_per_cm3": 9.1e+20, "valence_top_at": "near k = (0.5, 0.1, 0.2)", "distance_to_the_next_valence_band_eV": 0.0}, "structure": {"cell": {"a": 3.881, "b": 14.765, "c": 5.358}, "sites": [["Ca", "4a", 0, 0.1755, 0], ["Zn", "4a", 0, 0.4172, 0.0588], ["F", "4a", 0, 0.0991, 0.6038], ["F", "4a", 0, 0.2931, 0.2745], ["F", "4a", 0, 0.3305, 0.771], ["F", "4a", 0, 0.4602, 0.4254]], "relaxed_in": "r²SCAN", "starting_structure": "a calculated one from the Alexandria database"}, "ground_state": {"method": "r²SCAN", "program": "dft", "energy_above_hull_meV_per_atom": 64, "magnetic_order": "none"}, "notes_on_the_results": {"notes": ["Holes, whose edge lies at a point near k = (0.5, 0.1, 0.2): 1.19 mₑ along a, 13.4 along c and 1000 along b, with a harmonic mean of 3.28. Their density-of-states mass, with all bands and valleys, is 11.0 mₑ. At the edge's own wavevector, the next band lies 0.22 eV lower. Among the states within 0.1 eV of the edge, that vertical distance falls to zero.", "The remaining notes are on the crystal's structure and ground state.", "Another structure of this formula, a measured one (COD 1529060) in space group I4_1/a, lies 52 meV per atom below the crystal."]}, "run_times": {"this_property": ["r²SCAN single point with band energies, 2 runs (12 atoms, 72 k-points): 14 s (bands at 1 k-point) and 26 s (bands at 80 k-points) on 4 vCPUs (Intel Xeon).", "r²SCAN single point with band energies, 4 runs (12 atoms, 72 k-points): from 10 s (bands at 254 k-points) to 22 s (bands at 320 k-points) on 16 vCPUs, summing to 72 s.", "BoltzTraP2, band interpolation and Boltzmann transport (12 atoms, 4 bands, 573 irreducible k-points): 9 s on 4 vCPUs (AMD EPYC).", "Together these used 22 vCPU-minutes."]}}